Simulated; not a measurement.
{"formula": "K2SnO2", "space_group": "P2_12_12_1", "property": "electric field gradients and quadrupole couplings", "method": {"name": "r²SCAN", "program": "dft", "known_error": "In our tests on 74 crystals, 83 quadrupole couplings of various elements lay typically 10% from the measured ones, and within 25% four times in five, though small ones can be far off."}, "notes": ["The gradients are for atoms at rest. Vzz is the tensor's principal value of largest size. A coupling is the size of eQVzz/h, for the isotope's tabulated quadrupole moment Q (Stone, IAEA, INDC(NDS)-0833, 2021). A site's number counts its element's sites in the structure's order.", "Spin–orbit coupling is left out, which can move the gradients at and beside Sn. In our tests it moved some heavy elements' by next to nothing, and Bi's in Bi₂Se₃ by over half.", "The remaining notes are on the crystal's structure and ground state.", "The gap in r²SCAN is typically 20 to 30% too narrow, by our tests."], "caution": "Some of these results are doubtful; see the notes after them.", "values": {"sites": {"K1": {"Vzz_1e21_V_per_m2": -4.53, "asymmetry": 0.91, "Vzz_axis": "towards a neighbouring O", "isotope": "39K", "quadrupole_coupling_size_MHz": 6.61, "highest_NQR_line_MHz": 3.73}, "K2": {"Vzz_1e21_V_per_m2": -2.62, "asymmetry": 0.98, "isotope": "39K", "quadrupole_coupling_size_MHz": 3.82, "highest_NQR_line_MHz": 2.19}, "Sn": {"Vzz_1e21_V_per_m2": -24.0, "asymmetry": 0.43}, "O1": {"Vzz_1e21_V_per_m2": 6.44, "asymmetry": 0.24, "isotope": "17O", "quadrupole_coupling_size_MHz": 3.99, "highest_NQR_line_MHz": 1.18}, "O2": {"Vzz_1e21_V_per_m2": 6.94, "asymmetry": 0.76, "isotope": "17O", "quadrupole_coupling_size_MHz": 4.3, "highest_NQR_line_MHz": 1.18}}}, "structure": {"cell": {"a": 5.574, "b": 7.226, "c": 10.799}, "sites": [["K", "4a", -0.0007, 0.1367, 0.2372], ["K", "4a", 0.0068, 0.1129, 0.9176], ["Sn", "4a", 0.0092, 0.608, 0.94], ["O", "4a", 0.0132, 0.4091, 0.0694], ["O", "4a", 0.1308, 0.3159, 0.4487]], "relaxed_in": "r²SCAN", "starting_structure": "a calculated one from the Materials Cloud three-dimensional crystals database, as copied in the data set Massive Atomic Diversity"}, "ground_state": {"method": "r²SCAN", "program": "dft", "energy_above_hull_meV_per_atom": 0, "magnetic_order": "none"}, "notes_on_the_results": {"notes": ["Where the asymmetry is near 1, Vzz's sign and axis say little."]}, "run_times": {"this_property": ["r²SCAN single point with electric field gradients (20 atoms, 96 k-points): 37 s on 4 vCPUs (AMD EPYC)."]}}